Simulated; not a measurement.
{"subject": "Segregation of S in place of Cu to the coincidence interface of Al-terminated θ-CuAl2(001) with Ti(0001)", "series": ["Guests in place of Cu at the coincidence interface of Al-terminated θ-CuAl2(001) with Ti(0001), in which the guest changes", "S in place of Cu at the interfaces of CuAl2 (θ phase), in which the other material or the faces that meet changes"], "method": "Plane-wave PAW r²SCAN, at a cutoff of 450 eV, with no spin–orbit coupling, zero-point energy or entropy. The periodic cell has 150 sites and one guest for every 1.08 nm² of the interface, 8.5 Å from its images. Its size is fixed, and its second interface, whose atoms are held, is 12.4 Å away across the CuAl2. The learned potential PET-MAD proposed forms at the interface from 38 starts. r²SCAN relaxed 8 of those forms, mostly the likeliest to be lowest. The perfect crystal, in a cell of 96 sites, was searched likewise. Throughout, the perfect crystal included, the guest replaces one Cu atom. It may prefer another sort of site, which isn't compared here. A guest beside a vacancy wasn't tried, and a large one may lie lower there. Nor was it tried on the sites of the Ti or inside that, where it may lie lower. Relaxations ran to 0.015 eV/Å, looser than the program's default, on 4 k-points with a Gaussian smearing of 0.25 eV. Each energy is a single point on 26 k-points, at a smearing of 0.15 eV, with a search for lower electronic states, extrapolated to no smearing. In those the program solves a few k-points and interpolates to the rest, which isn't its default, and the search's trials take a coarser mesh. The other cells' meshes are about as dense. The other methods are such single points on r²SCAN's lowest structures, scaled to their own volume of CuAl2: PBEsol (360 eV, lengths × 1.0011) and RPBE (360 eV, lengths × 1.0199). Neighbours are an element's atoms up to 1.25 times as far as its nearest. A Bader charge is left out where the program warned that the basins are ill-defined. A segregation energy is a form's energy less that of the guest's lowest form in the perfect crystal, so a negative one means that the interface binds it. Whether the guest would dissolve or precipitate isn't tested.", "known_errors": "In our tests on 6 cases at interfaces, twice the area moved the lowest segregation energy by 0.04 eV on average (8% of the mean size, and at most 0.11 eV), and the change in the work of separation by 0.07 eV on average (8% of the mean size, and at most 0.18 eV). Harder searches on other potentials found a form over 0.05 eV lower, in the bulk or at the interface, in none of 20 random cases, and on the faces in 4 of 20. None of those tests had a compound wire or SiO2. ", "lab_check": "Too few measurements could be compared to pass or fail our segregation energies at interfaces. Against the only one, a loosely measured enthalpy at Al's interface with Al₂O₃, r²SCAN bound the guest too weakly, by 57% of the measured size.", "clean_interface": {"method": "r²SCAN", "surface_cells_of_wire_and_partner": [3, 15], "angle_between_their_shortest_lattice_vectors_deg": 15.0, "wire_strain_percent": 0, "partner_principal_strains_percent": [0.1, -3.6], "wire_thickness_A": 12.4, "partner_thickness_A": 9.3, "wire_atoms_in_a_full_layer": 18, "wire_atoms_added_at_the_interface": 0, "wires_outer_layers": [{"atoms": 18, "spacing_from_the_partners_first_layer_A": 2.48}], "pairs_across_the_interface": {"Al-Ti": {"shortest_A": 2.63, "within_3.37_A": {"pairs_per_nm2": 43.5, "mean_A": 2.87}}, "Cu-Ti": {"shortest_A": 2.8, "within_3.5_A": {"pairs_per_nm2": 5.6, "mean_A": 2.9}}}, "work_of_separation_J_m2": 3.29, "parted_face": "The faces keep the interface's own arrangement or number of atoms, so they aren't both perfect.", "work_of_adhesion_against_a_perfect_face_J_m2": 3.26, "work_of_parting_one_layer_within_the_wire_J_m2": 2.17, "partner": "Every layer of it has distorted, by 0.51 to 0.76 Å.", "doubts": ["Some of these results are doubtful; see the notes after them."], "found_by": "learned potentials' searches over translations and the number of the wire's formula units, with the lowest forms relaxed in r²SCAN. The orientation and termination were chosen, and the interface was kept sharp.", "notes_on_the_results": {"doubts": ["It has an electronic state 0.10 eV a cell below the one in which it was relaxed."]}}, "doubts": ["Some of these results are doubtful; see the notes after them."], "in_the_perfect_crystal": [{"form": "off its site, with one Cu site left empty 2.8 Å away", "r²SCAN": {"site_without_the_guest": {"neighbours": "2 Cu at a mean 2.40 Å and 8 Al at a mean 2.56 Å", "Voronoi_volume_A3": 12.1}, "guest_off_that_site_A": 2.8, "guest_to_neighbours_A": {"Al": [2.24, 2.24, 2.31, 2.31]}, "guest_Voronoi_volume_A3": 15.3, "largest_move_of_the_host_A": 0.62, "guest_Hirshfeld_moment_muB": 0.0}, "PBEsol": {"guest_Hirshfeld_moment_muB": 0.0}, "RPBE": {"guest_Hirshfeld_moment_muB": 0.0}}], "at_the_interface": [{"form": "off its site, 0.6 Å from the plane, with one Cu site (the tightest) left empty 2.4 Å away", "such_places_per_nm2": 0.93, "r²SCAN": {"site_without_the_guest": {"neighbours": "8 Al at a mean 2.55 Å, 1 Cu at a mean 2.51 Å and 1 Ti at a mean 3.01 Å", "Voronoi_volume_A3": 13.1}, "guest_off_that_site_A": 2.4, "guest_to_neighbours_A": {"Ti": [2.36, 2.49, 2.52, 2.77], "Al": [2.52, 2.6, 2.69, 2.96], "Cu": [3.21]}, "guest_Voronoi_volume_A3": 16.2, "largest_move_of_the_host_A": 1.5, "guest_Hirshfeld_moment_muB": 0.0, "segregation_energy_eV": -2.33}, "PBEsol": {"guest_Hirshfeld_moment_muB": 0.0}, "RPBE": {"guest_Hirshfeld_moment_muB": 0.0}}, {"form": "off its site, 0.6 Å from the plane, with one Cu site left empty 2.3 Å away", "such_places_per_nm2": 0.93, "r²SCAN": {"site_without_the_guest": {"neighbours": "8 Al at a mean 2.57 Å, 1 Cu at a mean 2.51 Å and 1 Ti at a mean 2.92 Å", "Voronoi_volume_A3": 13.2}, "guest_off_that_site_A": 2.32, "guest_to_neighbours_A": {"Ti": [2.32, 2.48, 2.56, 2.8], "Al": [2.49, 2.65, 2.68, 2.94]}, "guest_Voronoi_volume_A3": 16.3, "largest_move_of_the_host_A": 1.46, "guest_Hirshfeld_moment_muB": 0.0, "segregation_energy_eV": -2.28}}, {"form": "off its site, 0.6 Å from the plane, with one Cu site left empty 2.3 Å away", "such_places_per_nm2": 0.93, "r²SCAN": {"site_without_the_guest": {"neighbours": "1 Cu at a mean 2.45 Å, 8 Al at a mean 2.59 Å and 1 Ti at a mean 2.80 Å", "Voronoi_volume_A3": 13.3}, "guest_off_that_site_A": 2.32, "guest_to_neighbours_A": {"Ti": [2.36, 2.49, 2.54, 2.85], "Al": [2.55, 2.56, 2.87, 3.0]}, "guest_Voronoi_volume_A3": 16.6, "largest_move_of_the_host_A": 1.61, "guest_Hirshfeld_moment_muB": 0.0, "segregation_energy_eV": -2.24}}, {"form": "off its site, 0.6 Å from the plane, with one Cu site (the roomiest) left empty 2.3 Å away", "such_places_per_nm2": 0.93, "r²SCAN": {"site_without_the_guest": {"neighbours": "1 Cu at a mean 2.47 Å, 8 Al at a mean 2.61 Å and 1 Ti at a mean 2.83 Å", "Voronoi_volume_A3": 13.6}, "guest_off_that_site_A": 2.27, "guest_to_neighbours_A": {"Ti": [2.33, 2.45, 2.56, 2.8], "Al": [2.58, 2.65, 2.84, 2.96]}, "guest_Voronoi_volume_A3": 16.8, "largest_move_of_the_host_A": 1.68, "guest_Hirshfeld_moment_muB": 0.0, "segregation_energy_eV": -1.95}}, {"form": "in place of Cu, 1.8 Å from the plane", "such_places_per_nm2": 0.93, "r²SCAN": {"site_without_the_guest": {"neighbours": "1 Cu at a mean 2.40 Å, 8 Al at a mean 2.58 Å and 1 Ti at a mean 2.92 Å", "Voronoi_volume_A3": 13.1}, "guest_off_that_site_A": 0.81, "guest_to_neighbours_A": {"Al": [2.35, 2.39, 2.44, 2.52, 2.79], "Ti": [2.41], "Cu": [3.05, 3.43]}, "guest_Voronoi_volume_A3": 14.5, "largest_move_of_the_host_A": 0.45, "guest_Bader_charge_e": -1.94, "guest_Hirshfeld_moment_muB": 0.0, "segregation_energy_eV": -0.57}}, {"form": "in place of Cu, 1.8 Å from the plane", "such_places_per_nm2": 0.93, "r²SCAN": {"site_without_the_guest": {"neighbours": "1 Cu at a mean 2.40 Å, 8 Al at a mean 2.57 Å and 1 Ti at a mean 2.93 Å", "Voronoi_volume_A3": 13.1}, "guest_off_that_site_A": 0.68, "guest_to_neighbours_A": {"Al": [2.37, 2.4, 2.43, 2.57, 2.71, 2.94], "Ti": [2.46], "Cu": [2.97, 3.57]}, "guest_Voronoi_volume_A3": 14.4, "largest_move_of_the_host_A": 0.41, "guest_Bader_charge_e": -1.93, "guest_Hirshfeld_moment_muB": 0.0, "segregation_energy_eV": -0.51}}], "lowest_form": {"segregation_energy_eV": {"r²SCAN": -2.33, "PBEsol": -2.48, "RPBE": -2.07}, "agreement": "The methods agree on the sign. In r²SCAN, PBEsol and RPBE the interface binds the guest. They span 0.41 eV, or 17% of the largest."}, "cohesion": {"method": "The cell is parted between its two materials by 13 Å of vacuum, with a dipole correction, and relaxed. The change in the work of separation is the guest's energy on the faces less that in its lowest form at the interface (Rice and Wang's measure), so a positive one strengthens it and a negative one embrittles it. This is ideal brittle parting, with no plasticity, and it matters only as far as the guest gathers there. r²SCAN relaxed 4 of the potential's forms on the faces. The two materials stay joined at the cell's second interface.", "lab_check": "This sort missed its lab check, of the sign of a guest's effect on adhesion. With the guest in the lowest form that counted on either face, r²SCAN (in some cases r²SCAN+rVV10) had the right sign in 12 of 13 cases where it lowers a measured adhesion, and in 6 of 11 where it raises one (3 of 11 before we found values on oxides' faces unsound, and stopped counting them). With the guest kept on the wire's face those were 9 of 13 and 9 of 11. Most of the measurements are loose, and a bare face can be far more reactive than a real one.", "doubts": ["Some of these results are doubtful; see the notes after them."], "with_the_guest_on_the_face_of_the_wire": {"form": "1.6 Å beyond the outermost plane of the face of CuAl2, with one Cu site left empty 3.6 Å away", "r²SCAN": {"site_without_the_guest": {"neighbours": "8 Al at a mean 2.53 Å and 1 Cu at a mean 2.47 Å", "Voronoi_volume_A3": 13.6}, "guest_off_that_site_A": 3.6, "guest_to_neighbours_A": {"Al": [2.3, 2.31, 2.44]}, "largest_move_of_the_host_A": 0.48, "guest_Bader_charge_e": -1.66, "guest_Hirshfeld_moment_muB": 0.0, "change_in_work_function_eV": 0.18, "segregation_energy_eV": -2.4}, "PBEsol": {"guest_Hirshfeld_moment_muB": 0.0}, "RPBE": {"guest_Hirshfeld_moment_muB": 0.0}, "change_in_work_of_separation_eV_per_guest": {"r²SCAN": -0.06, "PBEsol": 0.23, "RPBE": -0.13}, "at_this_coverage": {"r²SCAN": {"J_m2": -0.01, "percent_of_the_clean_work": -0.3}}, "agreement": "The methods disagree on the sign. In r²SCAN and RPBE it lowers the work of this parting, which isn't the easiest. In PBEsol it raises the work of this parting, which isn't the easiest. They span 0.36 eV, or 157% of the largest."}, "with_the_guest_on_the_face_of_the_other_material": {"form": "1.3 Å beyond the outermost plane of the face of Ti, with one Cu site left empty on the other face", "r²SCAN": {"site_without_the_guest": {"neighbours": "8 Al at a mean 2.53 Å and 1 Cu at a mean 2.47 Å", "Voronoi_volume_A3": 13.6}, "guest_to_neighbours_A": {"Ti": [2.39, 2.45, 2.56, 2.58]}, "largest_move_of_the_host_A": 0.46, "guest_Hirshfeld_moment_muB": 0.01, "change_in_work_function_eV": 0.0, "segregation_energy_eV": -4.06}, "PBEsol": {"guest_Hirshfeld_moment_muB": 0.0}, "RPBE": {"guest_Hirshfeld_moment_muB": 0.02}, "change_in_work_of_separation_eV_per_guest": {"r²SCAN": -1.73, "PBEsol": -1.43, "RPBE": -1.58}, "at_this_coverage": {"r²SCAN": {"J_m2": -0.26, "percent_of_the_clean_work": -7.8}}, "agreement": "The methods agree on the sign. In r²SCAN, PBEsol and RPBE it lowers the work of separation of the interface. They span 0.30 eV, or 17% of the largest."}, "notes_on_the_results": {"doubts": ["In r²SCAN, PBEsol and RPBE, on the faces, the cell without the guest is magnetic, and the guest can change its moments.", "In RPBE, on the faces, the program questioned a state or an energy (lower_state_not_reached).", "The clean CuAl2 parts more easily within itself, so this isn't where the joint would break, and its own atoms may also gain by staying on the other face.", "So its faces are metastable, and the value of a guest that disturbs them is unsure by up to about 0.3 eV."]}}, "structure": {"about": "The lowest form at the interface, relaxed in r²SCAN, in Å, from the guest outwards. The interface is normal to z.", "cell": [[6.001, 6.001, 0.0], [-12.001, 6.001, 0.0], [-1.724, -0.366, 21.631]], "atoms": "S 0.00 0.00 0.00; Ti -1.65 0.55 1.60; Ti 1.49 -0.41 1.95; Al 1.88 -1.61 -0.46; Ti -0.50 -2.19 1.15; Al -1.54 1.99 -0.67; Al 2.53 0.84 -0.42; Ti 0.80 2.37 1.18; Al 0.20 0.50 -2.91; Cu 1.09 2.53 -1.66; Al -3.62 -0.06 -0.58; Al -2.83 -2.61 -0.50; Al -0.83 -2.55 -2.84; Ti -0.59 -0.75 3.82; Al 2.08 -1.44 -3.10; Cu 1.15 -3.51 -1.63; Ti -3.14 -1.69 2.09; Ti -1.74 3.33 1.89; Ti 2.11 -3.35 1.46; Al -2.64 1.40 -3.05; Ti 4.08 -0.98 1.19; Al -0.20 4.36 -0.40; Ti 3.63 1.87 1.77; Cu -1.70 -0.58 -4.09; Ti 1.77 1.58 3.80; Cu 4.15 -0.70 -1.59; Al 3.22 1.51 -2.94; Ti -4.04 2.05 1.08; Al -0.85 3.50 -2.96; Ti -0.89 1.89 4.24; Al -3.64 -1.57 -2.88; Ti -3.09 0.38 3.83; Cu 1.21 2.50 -4.10; Ti 0.58 -3.19 3.80; Al -3.07 4.10 -0.43; Al 3.78 -3.44 -0.63; Ti 2.80 -1.77 4.02; Cu -4.46 2.40 -1.70; Al 5.17 1.41 -0.44; Al 0.28 -1.51 -5.33; Cu 1.18 -3.54 -4.11; Al -0.80 1.48 -5.32; Ti -2.03 -2.98 4.33; Ti -5.38 -0.29 1.77; Al 2.19 0.43 -5.29; Ti 4.26 0.39 3.93; Cu 4.23 -0.57 -4.04; Ti 1.31 -0.26 5.94; Al -6.07 1.07 -0.44; Ti -4.01 2.89 3.81; Al 3.23 -4.40 -3.09; Al -5.60 0.34 -3.00; Al 6.16 -2.02 -0.30; Al -2.72 -2.58 -5.30; Al -3.78 0.36 -5.32; Ti 3.08 -4.36 3.77; Al 5.29 -2.61 -2.88; Ti -1.34 0.09 6.43; Ti 6.20 0.80 2.11; Ti 5.20 -3.68 1.88; Ti -4.35 4.69 1.85; Cu -4.72 2.44 -4.08; Al -3.86 4.59 -2.99; Al 3.27 -2.62 -5.29; Ti -0.23 -2.32 6.37; Cu -1.72 -0.60 -6.54; Al -2.68 3.41 -5.28; Al 6.19 0.46 -2.88; Ti -5.34 -1.97 3.82; Ti 0.95 2.39 6.36; Ti 5.54 -1.92 3.79; Al 0.29 4.54 -5.30; Ti -3.52 -1.40 5.91; Cu 1.27 2.44 -6.50; Cu -1.79 5.51 -4.10; Ti -5.73 0.78 4.21; Ti -2.30 3.42 6.09; Ti 3.44 1.25 6.42; Ti -3.87 1.28 6.27; Cu 1.19 -3.52 -6.52; Al 5.14 1.53 -5.25; Al 0.35 0.38 -7.61; Ti 2.24 -3.45 6.44; Cu 4.23 -0.54 -6.42; Al 7.74 0.42 -0.50; Ti 4.50 -1.16 6.33; Cu -7.82 -0.23 -1.71; Al 2.32 -1.59 -7.66; Al -2.71 1.44 -7.62; Ti -8.14 0.20 1.14; Al -0.81 -2.64 -7.83; Al 6.29 -1.51 -5.26; Cu -4.72 2.44 -6.47; Al -0.78 3.46 -7.62; Ti 4.86 -3.77 5.82; Ti -1.13 2.02 8.31; Al 3.27 1.35 -7.90; Ti 6.06 1.04 6.09; Cu -1.78 5.46 -6.48; Al -3.81 -1.48 -7.70; Ti -7.81 -0.79 3.81; Al -6.79 1.52 -5.28; Ti 7.56 -0.43 4.44; Ti -2.32 -2.73 8.11; Ti 1.85 1.12 8.61; Ti 2.42 -1.61 8.40; Ti -6.11 -1.11 6.37; Ti -5.00 3.68 6.43; Ti -3.23 -0.14 8.37; Ti -0.33 -0.88 9.04; Cu -1.71 -0.47 -8.96; Cu 1.15 2.46 -8.87; Ti 0.37 -3.75 8.62; Al 3.22 -4.53 -7.68; Al -5.76 0.42 -7.61; Al 5.21 -2.72 -7.54; Al -3.82 4.47 -7.67; Cu 1.35 -3.53 -8.96; Al 8.13 0.42 -5.34; Al 6.26 0.44 -7.54; Cu 4.44 -0.82 -8.77; Al 1.01 -0.93 -9.84; Ti -1.79 4.74 8.56; Ti -5.91 0.84 8.14; Ti 4.62 0.01 8.98; Ti 5.03 -2.69 8.36; Ti -3.84 2.57 9.05; Cu -4.79 2.43 -8.87; Ti -5.07 -2.22 8.89; Ti 3.10 -4.48 8.99; Al -2.37 3.03 -9.79; Cu -1.84 5.50 -8.87; Cu 0.16 1.34 10.57; Ti -8.59 0.09 6.39; Al -0.49 1.20 -10.80; Cu -2.85 -1.58 10.45; Al 3.34 3.30 -9.98; Ti 7.33 -0.36 8.25; Cu 2.95 -2.27 -10.69; Al -1.66 -3.73 10.61; Al 3.76 0.13 -10.79; Al 0.37 3.78 -10.79; Al -4.85 0.02 10.69; Cu 6.34 0.33 -9.98; Al -5.94 0.63 -10.35; Al 2.79 -4.78 -10.64; Cu -3.41 4.88 10.45; Al 5.47 -2.11 -10.68; Cu -6.27 2.01 10.42; Al 6.26 -1.63 10.59"}, "notes_on_the_results": {"doubts": ["In r²SCAN, at the interface, the cell without the guest is magnetic, which may be an artefact."]}, "run_times": ["relaxations with the learned potential PET-MAD, which propose the guest's sites, 3 runs (96 to 150 atoms): 96 to 258 s each on 16 vCPUs (AMD EPYC, Intel Xeon).", "r²SCAN relaxation, 22 runs (96 to 150 atoms): 84 to 1,242 s each on 8 vCPUs (AMD EPYC, Intel Xeon).", "r²SCAN single point, with a search for lower electronic states, in the DFT code, 2 runs (96 atoms): 333 to 375 s each on 8 vCPUs (AMD EPYC).", "PBEsol stresses of the perfect crystal, for its lattice, in the DFT code (6 atoms): 51 s on 16 vCPUs (AMD EPYC).", "PBEsol single point, with a search for lower electronic states, in the DFT code, 2 runs (96 atoms): 110 to 158 s each on 8 vCPUs (AMD EPYC).", "RPBE stresses of the perfect crystal, for its lattice, in the DFT code (6 atoms): 49 s on 16 vCPUs (AMD EPYC).", "RPBE single point, with a search for lower electronic states, in the DFT code, 2 runs (96 atoms): 114 to 138 s each on 8 vCPUs (AMD EPYC).", "r²SCAN single point, with a search for lower electronic states, in the DFT code (150 atoms): 2,812 s on 16 vCPUs (AMD EPYC).", "r²SCAN single point, with a search for lower electronic states, in the DFT code, 6 runs (150 atoms): 53 to 88 s each on one H200.", "r²SCAN single point, with a search for lower electronic states, in the DFT code, 2 runs (150 atoms): 77 to 136 s each on one H100.", "PBEsol single point, with a search for lower electronic states, in the DFT code, 2 runs (150 atoms): 24 to 78 s each on one H200.", "PBEsol single point, with a search for lower electronic states, in the DFT code (150 atoms): 480 s on 16 vCPUs (AMD EPYC).", "RPBE single point, with a search for lower electronic states, in the DFT code, 2 runs (150 atoms): 29 to 129 s each on one H200.", "RPBE single point, with a search for lower electronic states, in the DFT code (150 atoms): 1,180 s on 16 vCPUs (Intel Xeon).", "r²SCAN relaxation, 6 runs (150 atoms): 1,210 to 7,509 s each on 16 vCPUs (AMD EPYC, Intel Xeon).", "r²SCAN relaxation, 2 runs (150 atoms): 52 to 56 s each on one H100.", "r²SCAN single point, with a search for lower electronic states, in the DFT code, 2 runs (150 atoms): 2,606 to 5,272 s each on 32 vCPUs (Intel Xeon).", "PBEsol single point, with a search for lower electronic states, in the DFT code (150 atoms): 48 s on one H100.", "RPBE single point, with a search for lower electronic states, in the DFT code (150 atoms): 181 s on one H100.", "PBEsol single point, with a search for lower electronic states, in the DFT code (150 atoms): 3,035 s on 32 vCPUs (AMD EPYC 9755).", "RPBE single point, with a search for lower electronic states, in the DFT code (150 atoms): 2,199 s on 32 vCPUs (AMD EPYC)."]}